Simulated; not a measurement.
{"formula": "Ta4Nb3Pd", "space_group": "P4/mmm", "property": "relaxed structure and formation energy", "method": {"name": "r²SCAN", "program": "dft", "known_error": "On alloys and other crystals with few anions or none in our tests, it missed measured formation enthalpies by 0.05 eV per atom and volumes by 1.5% on average. Its competing phases and elements may have used any of our builds. Put on one zero, their energies agreed within 0.13 meV per atom in nine of ten, but about one magnetic run in fifty ended in another state."}, "notes": ["A learned potential took the relaxation's first steps, and DFT finished it. No distortion of lower symmetry was looked for, except any that an order of spins or orbitals brings, so the crystal may be unstable against one.", "The values with spin–orbit coupling rest on a further run, with no atom moved. All the others leave it out.", "The hull is built from a list of measured and predicted phases of these elements, in the same method. Most of those were relaxed by a learned potential and then loosely by DFT, which in a few left the potential's cell as it was.", "In our tests the cohesive energies of 22 transition metals missed by 0.4 eV per atom on average, and a compound carries its elements' errors in proportion.", "The states at the Fermi level are averaged over about 0.1 eV.", "A label such as Ta1 counts that element's sites, in the structure's order.", "The formation energy is relative to bcc Ta, bcc Nb and fcc Pd (ferromagnetic in r²SCAN, unlike the real metal; the moments lower that metal by about 10 meV per Pd atom).", "Our list of phases has no other structure of this formula, so none was compared."], "values": {"formation_energy_eV_per_atom": -0.067, "energy_above_hull_meV_per_atom": 50, "cohesive_energy_eV_per_atom": 6.97, "band_gap_eV": 0.0, "states_at_fermi_level_per_eV_per_atom": 0.94, "unenhanced_sommerfeld_coefficient_mJ_per_K2_per_mol_of_atoms": 2.22, "density_g_per_cm3": 13.06, "volume_Å3_per_atom": 17.63, "magnetic_order": "none", "formation_energy_with_spin_orbit_eV_per_atom": -0.07, "band_gap_with_spin_orbit_eV": 0.0, "states_at_fermi_level_with_spin_orbit_per_eV_per_atom": 0.97, "dimensions_of_bonding": 3, "is_polar": false, "nearest_neighbours_Å": {"Ta–Nb": 2.81, "Ta–Pd": 2.83}, "neighbours": {"Ta1": "8 Nb (4 at 2.84 and 4 at 2.87 Å) and 6 Ta (1 at 3.19, 4 at 3.30 and 1 at 3.36 Å)", "Ta2": "4 Nb at 2.81 Å, 4 Pd at 2.83 Å and 6 Ta (1 at 3.19, 1 at 3.20 and 4 at 3.30 Å)", "Nb1": "8 Ta at 2.87 Å and 6 Nb at 3.30 Å", "Nb2": "8 Ta (4 at 2.81 and 4 at 2.84 Å), 1 Pd at 3.17 Å and 5 Nb at 3.30 Å", "Pd": "8 Ta at 2.83 Å, 2 Nb at 3.17 Å and 4 Pd at 3.30 Å"}, "lowest_mixture_of_other_formulas": [{"formula": "Ta4Nb4Pd", "space_group": "I4/mmm", "share_of_atoms": 0.844, "formation_energy_eV_per_atom": -0.109, "structure_is_by_analogy": true}, {"formula": "Ta8Pd", "space_group": "I4/mmm", "share_of_atoms": 0.094, "formation_energy_eV_per_atom": -0.096, "structure_is_by_analogy": true}, {"formula": "Ta2Pd", "space_group": "P4/nmm", "share_of_atoms": 0.062, "formation_energy_eV_per_atom": -0.267, "structure_is_from": "OQMD"}], "energy_above_that_mixture_meV_per_atom": 50}, "structure": {"cell": {"a": 3.301, "c": 12.944}, "sites": [["Ta", "2g", 0, 0, 0.1296], ["Ta", "2g", 0, 0, 0.3764], ["Nb", "1c", 0.5, 0.5, 0], ["Nb", "2h", 0.5, 0.5, 0.2552], ["Pd", "1d", 0.5, 0.5, 0.5]], "relaxed_in": "r²SCAN", "before_relaxation": {"source": "a calculated one from the Alexandria database", "space_group": "P4/mmm", "cell": {"a": 3.324, "c": 12.96}, "sites": [["Ta", "2g", 0, 0, 0.1292], ["Ta", "2g", 0, 0, 0.3763], ["Nb", "1c", 0.5, 0.5, 0], ["Nb", "2h", 0.5, 0.5, 0.255], ["Pd", "1d", 0.5, 0.5, 0.5]]}}, "notes_on_the_results": {"notes": ["No lower state came from starting with parallel or opposed spins."]}, "run_times": {"relaxation_and_ground_state": ["The learned potential PET-MAD, first guess at the structure, which DFT may not use (8 atoms): 14 s on 4 vCPUs (AMD EPYC).", "r²SCAN single point, 14 runs (8 atoms): from 9 s (256 k-points, light settings) to 21 s (256 k-points, spin-polarised, light settings) on 4 vCPUs (AMD EPYC), summing to 3.7 min.", "r²SCAN relaxation (8 atoms, 256 k-points, 5 steps): 16 s on 4 vCPUs (AMD EPYC).", "r²SCAN relaxation (8 atoms, 676 k-points, 4 steps): 11 s on 16 vCPUs (AMD EPYC).", "r²SCAN single point with band energies (8 atoms, 288 k-points, bands at 169 k-points): 24 s on 4 vCPUs (AMD EPYC).", "r²SCAN single point with density of states (8 atoms, 144 k-points, 1,152-point k-mesh for the density of states): 18 s on 4 vCPUs (AMD EPYC).", "r²SCAN+SOC single point with density of states (8 atoms, 144 k-points, 1,152-point k-mesh for the density of states): 20 s on 16 vCPUs (AMD EPYC).", "Together these used 28 vCPU-minutes."]}}